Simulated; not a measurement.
{"formula": "TlMnSnBr6", "space_group": "P312", "property": "relaxed structure and formation energy", "method": {"name": "r²SCAN+U+rVV10 (U = 1.7 eV on Mn)", "program": "our DFT code", "known_error": "On oxides and halides with a U in our tests, it missed measured formation enthalpies by 0.03 eV per atom and volumes by 2% on average. Its competing phases and elements may have used any of our builds. Put on one zero, their energies agreed within 0.13 meV per atom in nine of ten, but about one magnetic run in fifty ended in another state."}, "notes": ["A learned potential took the relaxation's first steps, and DFT finished it. No distortion of lower symmetry was looked for, except any that an order of spins or orbitals brings, so the crystal may be unstable against one.", "The values with spin–orbit coupling rest on a further run, with no atom moved and the spins started along c. All the others leave it out. In our tests on six compounds, our DFT code and VASP differed by 0.01 eV per atom on average in the coupling's effect on the formation energy.", "The hull is built from a list of measured and predicted phases of these elements, in the same method. Most of those were relaxed by a learned potential and then loosely by DFT, which in a few left the potential's cell as it was.", "The energies of the metals with a U, and of O₂, F₂ and Cl₂, each have a shift that is fitted to measured formation enthalpies.", "Our list of phases has no other structure of this formula, so none was compared.", "Its gap is called direct or indirect in the zone of the magnetic cell, which is twice as large as the crystal's primitive cell and folds its bands.", "In our tests on five chlorides and bromides, the gap in r²SCAN with a U was up to 1.5 eV too narrow.", "r²SCAN+U+rVV10 can choose the wrong magnetic order, or give one to a crystal that really has none."], "caution": "Some of these results are doubtful; see the notes after them.", "values": {"formation_energy_eV_per_atom": -0.922, "energy_above_hull_meV_per_atom": 85, "band_gap_eV": 0.36, "gap_is_direct": false, "least_direct_gap_eV": 0.44, "density_g_per_cm3": 4.72, "volume_Å3_per_atom": 33.5, "magnetic_order": "antiferromagnetic", "kind_of_order_is_decided_in_this_method": true, "net_moment_μB_per_formula_unit": 0.0, "formation_energy_with_spin_orbit_eV_per_atom": -0.898, "band_gap_with_spin_orbit_eV": 0.34, "dimensions_of_bonding": 3, "is_polar": false, "nearest_neighbours_Å": {"Mn–Br": 2.69, "Sn–Br": 2.78, "Tl–Br": 3.24}, "neighbours": {"Tl": "6 Br at 3.24 Å [TlBr₆ octahedron]", "Mn": "6 Br at 2.69 Å [MnBr₆ octahedron, angles 85 to 97°]", "Sn": "6 Br at 2.78 Å [SnBr₆ octahedron, angles 82 to 97°]", "Br": "1 Mn at 2.69 Å, 1 Sn at 2.78 Å (Mn–Br–Sn 96°) and 1 Tl at 3.24 Å"}, "lowest_mixture_of_other_formulas": [{"formula": "Tl2SnBr6", "space_group": "P2_1/c", "share_of_atoms": 0.5, "formation_energy_eV_per_atom": -0.897, "structure_is_from": "Alexandria"}, {"formula": "MnBr2", "space_group": "P-3m1", "share_of_atoms": 0.333, "formation_energy_eV_per_atom": -1.259, "structure_is_from": "the Materials Project"}, {"formula": "SnBr2", "space_group": "Pnma", "share_of_atoms": 0.167, "formation_energy_eV_per_atom": -0.832, "structure_is_from": "the Materials Project"}], "energy_above_that_mixture_meV_per_atom": 85}, "structure": {"cell": {"a": 7.059, "c": 6.985}, "sites": [["Tl", "1a", 0, 0, 0], ["Mn", "1d", "1/3", "2/3", 0.5], ["Sn", "1f", "2/3", "1/3", 0.5], ["Br", "6l", 0.0094, 0.3758, 0.2738]], "relaxed_in": "r²SCAN+U+rVV10 (U = 1.7 eV on Mn)", "before_relaxation": {"source": "a calculated one from the Alexandria database", "space_group": "P312", "cell": {"a": 7.15, "c": 7.266}, "sites": [["Tl", "1a", 0, 0, 0], ["Mn", "1d", "1/3", "2/3", 0.5], ["Sn", "1f", "2/3", "1/3", 0.5], ["Br", "6l", 0.0134, 0.3768, 0.284]]}}, "notes_on_the_results": {"notes": ["Through its 6 Br, Tl shares corners with 6 Mn and 6 Sn. Through its 6 Br, Mn shares edges with 3 Sn, and corners with 6 Tl. Through its 6 Br, Sn shares edges with 3 Mn, and corners with 6 Tl.", "The formation energy is relative to hcp Tl, Mn's fitted energy, grey Sn and solid Br₂.", "Occupations of the d shells' natural orbitals, out of 1 for each spin, with U = 1.7 eV on Mn: Mn, majority 1.00 × 5 and minority 0.10 × 2, 0.03 × 3.", "The electrons with a U may settle in several states, and this is the lowest that a search found in this cell.", "Spin–orbit coupling changes the gap by at most a third, and on average narrows the direct gaps by under a third of the least one, so the bands are taken not to be inverted by it."]}, "run_times": {"relaxation_and_ground_state": ["The learned potential PET-OMat, first guess at the structure, which DFT may not use (9 atoms): 10 s on 4 vCPUs (AMD EPYC).", "Our DFT code, r²SCAN+U+rVV10 single point, 5 runs (spin-polarised): from 19 s to 27 s (both of those: 9 atoms, 4×4×4 k-mesh) on 4 vCPUs (Intel Xeon), summing to 1.9 min.", "Our DFT code, r²SCAN+U+rVV10 single point, 4 runs (spin-polarised): from 9 s to 25 s (both of those: 18 atoms, 32 k-points, light settings) on 16 vCPUs, summing to 64 s.", "Our DFT code, r²SCAN+U+rVV10 search for the lowest filling of the orbitals, 2 runs (2×2×2 k-mesh, spin-polarised, light settings): 33 s (9 atoms) and 42 s (18 atoms) on 4 vCPUs (Intel Xeon).", "Our DFT code, r²SCAN+U+rVV10 relaxation, 3 runs (spin-polarised): from 9 s (18 atoms, 75 k-points, 2 steps) to 12 s (9 atoms, 150 k-points, 2 steps) on 16 vCPUs, summing to 33 s.", "Our DFT code, r²SCAN+U+rVV10 single point with band energies, 4 runs (18 atoms, spin-polarised): from 17 s (32 k-points, bands at 11 k-points) to 54 s (75 k-points, bands at 42 k-points) on 16 vCPUs (Intel Xeon), summing to 2.6 min.", "Our DFT code, r²SCAN+U+rVV10+SOC single point with band energies, 2 runs (18 atoms, 32 k-points): 46 s (bands at 11 k-points) and 55 s (with a search for the band edges over many further k-points) on 16 vCPUs (Intel Xeon).", "Together these used 1.8 vCPU-hours."]}}